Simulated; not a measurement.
{"formula": "Y2Ti2O7", "space_group": "Fd-3m", "property": "barrier to an ion's migration", "of": {"ion": "Y", "charge": 3, "mechanism": "vacancy", "path": "the easiest"}, "method": {"name": "r²SCAN in a supercell, on paths from nudged elastic bands in the learned potential PET-MAD", "program": "The DFT code, with UPET 0.3.1 and ASE 3.30 for the paths"}, "notes": ["The barrier is the least energy, above the lowest form of one isolated vacancy, at which the hops that were found join into an endless path. The energy to make the vacancy, its binding to other defects, and zero-point motion are left out.", "The supercell has 88 atoms and repeats every 10.1 Å, with the crystal's lattice held. The vacancy is made by removing Y³⁺, against a uniform background charge, so no polaron goes with it. A real vacancy may take a lower charge than that.", "The potential's own values and the size corrections come from structures that the learned potential PET-MAD relaxed and DFT didn't. The potential was trained on r²SCAN, and has no notion of charge.", "Each energy has its own size correction, for the strain between the defect and its periodic copies, which the potential finds in a cell of 176 atoms. By a sum over point charges, the charge's interaction with its copies makes the barrier too high by about 0.8 eV divided by the static permittivity, which wasn't calculated.", "The search follows a limited number of forms and hops, and can miss a lower path.", "Fixed settings of the search for hops, unless a run says otherwise: BFGS relaxes the defect's forms to 0.015 eV/Å or for 150 steps, whichever comes first. A band starts with 5 to 9 images between its ends, and has springs of 1 eV/Å² and the improved tangent. FIRE moves it to 0.3 eV/Å or for 25 steps, and then, with its top image climbing and looser limits for the others, to 0.04 eV/Å or for 80 steps. A band that passes a resting place is split there. A top image that hasn't settled is then moved on its own, by BFGS. A hop is given up if its ends relax to other places, if over 0.12 eV/Å is left on its top image, or if an atom jumps over 2.2 Å between images. In a larger cell BFGS relaxes each form and saddle to 0.01 eV/Å or for 110 steps, with a saddle kept from moving along its band. Any band still running 120 minutes into the search is stopped, and so is any relaxation at 180 minutes.", "Fixed settings of DFT's correction of a hop: it takes up to 10 quasi-Newton steps, which start from the potential's force constants and move no atom over 0.2 Å. They end once the next is predicted to change the energy by under 0.02 eV, or 0.06 after the last that is allowed, and that change is added. A saddle whose first forces reach 0.15 eV/Å (rms) is also tested by a step off it, if any step is left.", "The remaining notes are on the crystal's structure and ground state.", "A real form can lie above another if it is made at high pressure or temperature. DFT can also misrank two forms, as r²SCAN puts rutile above anatase, and hcp Co above bcc.", "In a wide-gap oxide of Ti, V, Nb, Ta, Mo or W, the gap in r²SCAN is typically 0 to 15% below the measured edge of absorption, by our tests."], "structure": {"origin_choice": 2, "cell": {"a": 10.095}, "sites": [["Y", "16c", 0, 0, 0], ["Ti", "16d", 0.5, 0.5, 0.5], ["O", "8a", 0.125, 0.125, 0.125], ["O", "48f", 0.4204, 0.125, 0.125]], "relaxed_in": "r²SCAN", "starting_structure": "a measured one from the Crystallography Open Database"}, "values": {"barrier_eV": 2.29, "path_crosses_the_crystal": "in all three directions", "hops_calculated_in_DFT": [{"between": "two Y sites", "length_Å": 3.57, "direction": "along ⟨110⟩", "saddle_above_the_lowest_form_eV": 2.29}], "neighbours_of_the_moving_ion": {"at_the_limiting_saddle": "4 O at 2.06 to 2.21 Å, 1 more O at 2.42 Å and 3 Ti at 2.85 to 3.17 Å", "nearest_other_atom_there": "O at 2.89 Å", "nearest_O_there_had_they_not_moved": "1.79 to 2.09 Å", "nearest_O_when_it_is_on_its_lattice_site": "8 at 2.19 to 2.48 Å"}, "size_correction_in_the_barrier_eV": -0.06, "by_the_learned_potential_alone": {"barrier_eV": 2.36, "energies_along_the_limiting_hop_without_size_correction_eV": [0.0, 0.13, 0.81, 2.19, 2.41, 2.2, 0.81, 0.14, 0.01], "limiting_hop_bows_by_Å": 1.0}}, "ground_state": {"method": "r²SCAN", "program": "dft", "energy_above_hull_meV_per_atom": 9, "magnetic_order": "none"}, "notes_on_the_results": {"notes": ["On the potential's vacancy and saddle, r²SCAN found forces of 0.13 eV/Å (rms). Relaxing them in r²SCAN moved atoms by up to 0.06 Å. That took 1 step for the vacancy and 1 step for the saddle.", "In the supercell the potential has 2.41 eV for the saddle that limits its own easiest path, and on the same structures, with no atom moved, a second potential, PET-OMat, has 2.15 eV.", "The remaining notes are on the crystal's structure and ground state.", "The crystal lies 9 meV per atom above another structure of this formula, one built by analogy with a form of Nd₂Ti₂O₇, in space group P2_1."]}, "run_times": {"this_property": ["The learned potential PET-MAD, relaxations and nudged elastic bands for a vacancy's hops (87 atoms, at least 1 path, minima and saddles relaxed again with 175 atoms): 6.6 min on 16 vCPUs (AMD EPYC).", "The learned potential PET-MAD, finite-difference Hessian to precondition DFT's steps, 2 runs (87 atoms): 2.5 to 2.6 min each on 4 vCPUs (AMD EPYC).", "r²SCAN single point, 5 runs (87 atoms, 1 k-point, charged cell): 21 to 28 s each on 4 vCPUs (AMD EPYC), summing to 2.0 min.", "Together these used 2.2 vCPU-hours."]}}